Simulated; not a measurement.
{"formula": "YPtZn", "space_group": "P-62m", "property": "relaxed structure and formation energy", "method": {"name": "r²SCAN", "program": "our DFT code", "known_error": "On alloys and other crystals with few anions or none in our tests, it missed measured formation enthalpies by 0.05 eV per atom and volumes by 1.5% on average. Its competing phases and elements may have used any of our builds. Put on one zero, their energies agreed within 0.13 meV per atom in nine of ten, but about one magnetic run in fifty ended in another state."}, "notes": ["A learned potential took the relaxation's first steps, and DFT finished it. No distortion of lower symmetry was looked for, except any that an order of spins or orbitals brings, so the crystal may be unstable against one.", "The values with spin–orbit coupling rest on a further run, with no atom moved. All the others leave it out. In our tests on six compounds, our DFT code and VASP differed by 0.01 eV per atom on average in the coupling's effect on the formation energy.", "The hull is built from a list of measured and predicted phases of these elements, in the same method. Most of those were relaxed by a learned potential and then loosely by DFT, which in a few left the potential's cell as it was.", "In our tests the cohesive energies of 22 transition metals missed by 0.4 eV per atom on average, and a compound carries its elements' errors in proportion.", "The states at the Fermi level are averaged over about 0.1 eV.", "A label such as Pt1 counts that element's sites, in the structure's order.", "The formation energy is relative to hcp Y (ferromagnetic in r²SCAN, unlike the real metal; the moments lower that metal by about 40 meV per Y atom), fcc Pt and hcp Zn."], "values": {"formation_energy_eV_per_atom": -1.026, "energy_above_hull_meV_per_atom": 14, "cohesive_energy_eV_per_atom": 4.78, "band_gap_eV": 0.0, "states_at_fermi_level_per_eV_per_atom": 0.77, "unenhanced_sommerfeld_coefficient_mJ_per_K2_per_mol_of_atoms": 1.82, "density_g_per_cm3": 9.92, "volume_Å3_per_atom": 19.49, "magnetic_order": "none", "formation_energy_with_spin_orbit_eV_per_atom": -1.007, "band_gap_with_spin_orbit_eV": 0.0, "states_at_fermi_level_with_spin_orbit_per_eV_per_atom": 0.71, "dimensions_of_bonding": 3, "is_polar": false, "nearest_neighbours_Å": {"Pt–Zn": 2.64, "Y–Pt": 2.93}, "neighbours": {"Y": "5 Pt at 2.93 Å and 6 Zn (2 at 3.17 and 4 at 3.21 Å)", "Pt1": "6 Zn at 2.64 Å and 3 Y at 2.93 Å", "Pt2": "3 Zn at 2.77 Å and 6 Y at 2.93 Å", "Zn": "4 Pt (2 at 2.64 and 2 at 2.77 Å), 2 Zn at 3.09 Å and 6 Y (2 at 3.17 and 4 at 3.21 Å)"}, "shortest_distances_of_other_pairs_Å": {"Y–Y": 3.8, "Pt–Pt": 3.89}, "lowest_mixture_of_other_formulas": [{"formula": "Y3Pt4Zn4", "space_group": "Immm", "share_of_atoms": 0.407, "formation_energy_eV_per_atom": -0.97, "structure_is_by_analogy": true}, {"formula": "YPt", "space_group": "Pnma", "share_of_atoms": 0.37, "formation_energy_eV_per_atom": -1.351, "structure_is_from": "the Materials Project"}, {"formula": "YZn5", "space_group": "P6/mmm", "share_of_atoms": 0.222, "formation_energy_eV_per_atom": -0.345, "structure_is_from": "the Materials Project"}], "energy_above_that_mixture_meV_per_atom": -53}, "structure": {"cell": {"a": 7.215, "c": 3.892}, "sites": [["Y", "3f", 0.4055, 0, 0], ["Pt", "1a", 0, 0, 0], ["Pt", "2d", "1/3", "2/3", 0.5], ["Zn", "3g", 0.7526, 0, 0.5]], "relaxed_in": "r²SCAN", "before_relaxation": {"source": "a calculated one from the Open Quantum Materials Database", "space_group": "P-62m", "cell": {"a": 7.261, "c": 3.915}, "sites": [["Y", "3f", 0.4054, 0, 0], ["Pt", "1a", 0, 0, 0], ["Pt", "2d", "1/3", "2/3", 0.5], ["Zn", "3g", 0.7508, 0, 0.5]]}}, "notes_on_the_results": {"notes": ["The crystal lies 14 meV per atom above another structure of this formula, one built by analogy with a form of ErPtZn, in space group Pnma. That structure has a formation energy of −1.040 eV per atom and 19.4 Å³ per atom, and is listed with 12 atoms in its primitive cell. On its own mesh of k-points, that structure's gap is zero in r²SCAN.", "No lower state came from starting with parallel or opposed spins."]}, "run_times": {"relaxation_and_ground_state": ["The learned potential PET-MAD, first guess at the structure, which DFT may not use (9 atoms): 17 s on 4 vCPUs (AMD EPYC).", "Our DFT code, r²SCAN single point, 11 runs: from 10 s (9 atoms, 225 k-points, light settings) to 36 s (18 atoms, 5×5×5 k-mesh, spin-polarised, light settings) on 4 vCPUs (AMD EPYC), summing to 3.4 min.", "Our DFT code, r²SCAN single point, 3 runs (18 atoms, spin-polarised, light settings): from 26 s (162 k-points) to 31 s (180 k-points) on 16 vCPUs (AMD EPYC), summing to 84 s.", "Our DFT code, r²SCAN relaxation (9 atoms, 270 k-points, 5 steps): 31 s on 4 vCPUs (AMD EPYC).", "Our DFT code, r²SCAN relaxation (9 atoms, 637 k-points, 4 steps): 13 s on 16 vCPUs (AMD EPYC).", "Our DFT code, r²SCAN single point with band energies (9 atoms, 360 k-points, bands at 128 k-points): 13 s on 16 vCPUs (AMD EPYC).", "Our DFT code, r²SCAN single point with density of states (9 atoms, 128 k-points, 1,024-point k-mesh for the density of states): 23 s on 4 vCPUs (AMD EPYC).", "Our DFT code, r²SCAN+SOC single point with density of states (9 atoms, 128 k-points, 1,024-point k-mesh for the density of states): 23 s on 16 vCPUs (AMD EPYC).", "Together these used 54 vCPU-minutes."]}}